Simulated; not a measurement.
{"formula": "CeFeGeH2", "space_group": "P6_3/mmc", "property": "magnetic ground state among collinear orders", "method": {"name": "r²SCAN", "program": "dft", "known_error": "On compounds of Ce, Yb and the actinides in our tests, it told rightly whether a magnet has a net moment or is an antiferromagnet in 29 of 41, and gave moments to 30 of 43 that have no magnetic order. Its competing phases and elements may have used any of our builds. Put on one zero, their energies agreed within 0.13 meV per atom in nine of ten, but about one magnetic run in fifty ended in another state."}, "notes": ["The moments are spins alone, and a site's is that within a sphere whose radius is about 0.4 of its atom's shortest bond.", "r²SCAN leaves the 4f electron of trivalent Ce at the Fermi level, which can make an insulator a metal. A partly filled 4f shell has several states in r²SCAN, and a calculation can end in one that is up to 0.1 eV per atom above the lowest.", "Plain r²SCAN's moments in the antiferromagnetic metals that we tested were about right where the measured ones are large, but 1 to 2 μB too high where those are about 2 μB or less. Plain r²SCAN also gives moments, small or large, to many metals that have no magnetic order.", "The moment on Ce is the spin alone, without the orbital moment, which opposes the spin and is usually larger."], "caution": "Some of these results are doubtful; see the notes after them.", "structure": {"cell": {"a": 4.177, "c": 8.656}, "sites": [["Ce", "2a", 0, 0, 0], ["Fe", "2c", "1/3", "2/3", 0.25], ["Ge", "2d", "1/3", "2/3", 0.75], ["H", "4f", "1/3", "2/3", 0.0616]], "relaxed_in": "r²SCAN", "starting_structure": "a calculated one, made by putting other elements into a structure from the Materials Project or the Crystallography Open Database and relaxing it with the learned potential PET-OMat"}, "values": {"magnetic_order": "antiferromagnetic", "kind_of_order_is_decided_in_this_method": true, "net_moment_μB_per_formula_unit": 0.0, "site_moments_μB": {"Ce": [0.86, -0.86], "Fe": [1.83, -1.83]}, "list_of_orders_from_another_structure_or_filling": [{"order": "the ground state's order (spins opposed in 2/3 of the Fe–Fe pairs at 4.13 Å, 2/3 at 4.95 Å and 2/3 of the Ce–Fe pairs at 3.23 Å)", "energy_meV_per_magnetic_atom": -39}, {"order": "spins opposed in 2/3 of the Fe–Fe pairs at 4.13 Å, 2/3 at 4.95 Å and 1/3 of the Ce–Fe pairs at 3.23 Å", "energy_meV_per_magnetic_atom": -20}, {"order": "spins opposed in 2/3 of the Fe–Fe pairs at 4.13 Å, 1/3 at 4.95 Å and half of the Ce–Fe pairs at 3.23 Å", "energy_meV_per_magnetic_atom": -14.4}, {"order": "parallel spins", "energy_meV_per_magnetic_atom": 0}, {"order": "Ce opposed to Fe (spins opposed in none of the Fe–Fe pairs at 4.13 Å, none at 4.95 Å and all of the Ce–Fe pairs at 3.23 Å) (0.7 μB on Ce)", "energy_meV_per_magnetic_atom": 11.6}]}, "ground_state": {"method": "r²SCAN", "program": "dft", "energy_above_hull_meV_per_atom": 34}, "notes_on_the_results": {"notes": ["By their coarse meshes of k-points, the list's energies can be several meV off.", "The runs in the list of orders had another structure, spin state or filling of the orbitals than the ground state, so their energies don't measure the coupling of its spins.", "Fe spins are opposed in 2/3 of the Fe–Fe pairs at 4.18 Å and in 2/3 at 4.95 Å. Ce spins are opposed in 2/3 of the Ce–Ce pairs at 4.18 Å and in none at 4.33 Å. The spins form alternating (110) layers, 2.1 Å apart.", "This is the lowest state found from 14 collinear starts. The list's distances and energies, per Ce or Fe atom, are from rougher runs with fewer k-points, on the structure to which parallel spins first relaxed. With the two compared states relaxed and with the full k-points, this state lies 24 meV per Ce or Fe atom below parallel spins. The list leaves out further states, from +47 up.", "Parallel spins gain 27 meV per Ce or Fe atom by a distortion that changes the crystal's symmetry, to which an opposed order led, and the comparison allows for that. Much of that gain may come from another filling of the f orbitals, and not from the atoms' moves.", "In its magnetic order, a distortion strains the crystal by up to 1.0% and shifts atoms by up to 0.06 Å, which is averaged out in the structure that is given. Before that averaging, Ce has 6 H (4 at 2.45 and 2 at 2.50 Å)."]}}